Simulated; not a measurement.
{"formula": "Tl4Ce3InS8", "space_group": "R-3m", "property": "a calculation that gave no result", "of": {"calculation": "magnetocrystalline anisotropy", "settings": {"functional": "r2SCAN", "self-consistent": false}}, "method": {"name": "magnetocrystalline anisotropy, for the crystal as relaxed in r²SCAN+rVV10", "program": "dft"}, "notes": ["The remaining notes are on the crystal's structure and ground state.", "r²SCAN leaves the 4f electron of trivalent Ce at the Fermi level, which can make an insulator a metal. A partly filled 4f shell has several states in r²SCAN, and a calculation can end in one that is up to 0.1 eV per atom above the lowest.", "r²SCAN+rVV10 can give a metal moments that are too large, or that the real one lacks, and can choose the wrong order."], "caution": "The crystal's structure or ground state is in some doubt; see the notes after the results.", "structure": {"cell": {"a": 8.216, "c": 22.241}, "sites": [["Tl", "3a", 0, 0, 0], ["Tl", "9e", 0.5, 0, 0], ["Ce", "9d", 0.5, 0, 0.5], ["In", "3b", 0, 0, 0.5], ["S", "6c", 0, 0, 0.2359], ["S", "18h", 0.1736, 0.8264, 0.0992]], "relaxed_in": "r²SCAN+rVV10", "starting_structure": "a calculated one from the Alexandria database"}, "ground_state": {"method": "r²SCAN+rVV10", "program": "dft", "energy_above_hull_meV_per_atom": 37, "magnetic_order": "ferrimagnetic", "kind_of_order_is_decided_in_this_method": false}, "notes_on_the_results": {"notes": ["The anisotropy is not settled, since the spins' response to spin–orbit coupling could not be solved.", "The remaining notes are on the crystal's structure and ground state.", "The magnetic order is undecided, since the states that were compared may fill their orbitals differently."]}, "run_times": {"this_calculation": ["r²SCAN single point with force-theorem magnetic anisotropy, stopped by an error (16 atoms, 100 k-points, spin-polarised): 3.8 min on 16 vCPUs (Intel Xeon)."]}}